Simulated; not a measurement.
{"formula": "CaV2O6", "space_group": "C2/m", "property": "an insulator's optical gap, which is its quasiparticle gap less the exciton's binding", "method": {"name": "G₀W₀ with the Bethe–Salpeter equation, starting from the crystal as relaxed in r²SCAN", "program": "dft", "as_run": ["Optical gap by G₀W₀ and the Bethe–Salpeter equation, in the DFT code, from r²SCAN's states on its structure from r²SCAN. Spin–orbit coupling, phonons and the ions' screening are left out."], "by_quantity": ["optical gap: G₀W₀ and the Bethe–Salpeter equation, for the lowest exciton, which may be dark or indirect; estimated for the indirect exciton, with the direct one at 2.99 eV"], "in_general": "The lowest singlet exciton's binding energy is taken off G₀W₀'s gap from r²SCAN. Spin–orbit coupling, phonons and the ions' screening are left out. The result missed 45 measured optical gaps above 3 eV by 0.4 eV on average, against HSE06's 0.8. It averaged 0.3 eV too low above 5 eV. Those tests extrapolated the basis, where this calculation takes the DFT code's correction for it, and their errors needn't hold where compact d or f levels form a band edge. The DFT code calculates the quasiparticle levels and solves the equation. Our own scripts extrapolate both in k-points, apply the DFT code's correction for the incomplete basis, subtract the binding from the gap, and use the Wannier–Mott formula for an exciton that is too wide.", "caveats": ["No parameter was fitted to measurement, but r²SCAN is G₀W₀'s usual start here because it came nearest to measured gaps in tests, which may have included this crystal."]}, "notes": ["Optical gap by G₀W₀ and the Bethe–Salpeter equation, in the DFT code, from r²SCAN's states on its structure from r²SCAN. Spin–orbit coupling, phonons and the ions' screening are left out."], "caution": "Some of these results are doubtful; see the notes after them.", "values": {"optical_gap_by_G₀W₀_and_the_Bethe–Salpeter_equation_in_eV": "2.9 (estimated for the indirect exciton, with the direct one at 2.99 eV)", "energy_of_the_lowest_direct_exciton_by_G₀W₀_and_the_Bethe–Salpeter_equation_in_eV": 2.99, "excess_of_the_least_direct_gap_over_the_band_gap_by_G₀W₀_before_the_exciton_in_eV": 0.09, "binding_energy_of_the_exciton_that_the_optical_gap_counts_in_eV": 1.98, "band_gap_by_G₀W₀_before_the_exciton_in_eV": 4.88, "is_found_to_have_a_dark_or_weak_lowest_exciton_with_no_bright_line_within_0.4_eV_(counted_as_no_if_its_brightness_isn't_calculated)": false}, "structure": {"cell": {"a": 10.114, "b": 3.636, "c": 7.131, "beta": 103.5}, "sites": [["Ca", "2a", 0, 0, 0], ["V", "4i", 0.2362, 0, 0.6712], ["O", "4i", 0.0902, 0, 0.7284], ["O", "4i", 0.246, 0, 0.3964], ["O", "4i", 0.3601, 0, 0.874]], "relaxed_in": "r²SCAN", "starting_structure": "a calculated one from the Materials Project"}, "notes_on_the_results": {"notes": ["Band gap by G₀W₀: 4.88 eV, indirect, from the zone-boundary point k = (1, 0, 0) to the zone-boundary point k = (0.5, 0.5, 0). The least direct gap is 4.97 eV, at the zone-boundary point k = (1, 0, 0). Here k is in the reciprocal axes of the conventional cell.", "On r²SCAN's bands, all moved by one shift, the equation binds the lowest singlet exciton by 2.00 eV below the least direct gap, with an electronic permittivity of 3.49 in the random-phase approximation, after numerical corrections to the 1.97 and 1.97 eV that meshes of 72 and 192 k-points give. On G₀W₀'s own levels, by a run on a coarse mesh, that becomes 1.98 eV.", "The lowest singlet is dark, with an oscillator strength under 0.0001 per nm³. It sets the optical gap all the same, since it can still absorb a little, by itself or with a phonon. The first bright line lies about 2.3 meV above it.", "Optical gap: 2.90 eV, with a numerical error of about 0.26 eV. That error's share from the basis isn't measured for this crystal, but is taken as 40% of G₀W₀'s correction for it, and at least 0.25 eV. The optical gap is an estimate of the indirect exciton's energy. Only the direct exciton is calculated, which lies at 2.99 eV, and the indirect one is taken to be bound as strongly. A compact exciton gains less from an indirect gap, so the real edge may lie somewhat higher. Light makes an indirect exciton only with a phonon, so absorption begins weakly.", "The compact d levels of V converge very slowly with the basis in GW, so where they form a band edge, the gap rests on the DFT code's correction for that basis, and may be off by a few tenths of an eV. But its accuracy isn't established for V, where the error may be larger."], "on_the_method": {"caveats": ["The optical gap is an estimate of the indirect exciton's energy.", "The compact d levels of V converge very slowly with the basis in GW, so where they form a band edge, the gap rests on the DFT code's correction for that basis, and may be off by a few tenths of an eV. But its accuracy isn't established for V, where the error may be larger."], "uncertainty_of_the_calculation": {"optical gap": "0.26 eV"}}}, "run_times": {"this_calculation": ["G₀W₀@r²SCAN quasiparticle energies with their ground state, 2 runs (9 atoms, 326 bands, 100 eV screening cutoff): 31 s (24 k-points) and 61 s (48 k-points) on 4 vCPUs (Intel Xeon).", "G₀W₀@r²SCAN quasiparticle energies without the basis correction, with their ground state (9 atoms, 48 k-points, 326 bands, 100 eV screening cutoff): 40 s on 4 vCPUs (Intel Xeon).", "G₀W₀@r²SCAN quasiparticle energies with the basis correction, with their ground state (9 atoms, 48 k-points, 230 bands, 101 eV screening cutoff): 41 s on 4 vCPUs (Intel Xeon).", "r²SCAN single point with band energies, 4 runs (9 atoms): from 11 s (100 k-points, bands at 15 k-points) to 25 s (300 k-points, bands at 53 k-points) on 4 vCPUs (Intel Xeon), summing to 66 s.", "r²SCAN DFPT permittivity and Born charges with their ground state (9 atoms, 108 k-points): 46 s on 16 vCPUs (AMD EPYC).", "BSE@r²SCAN singlet and triplet excitons with their ground state and RPA screening, 5 runs (9 atoms): from 13 s (48 k-points, 11 valence and 7 conduction bands, 102 empty bands in the screening, 50 eV screening cutoff) to 6.5 min (192 k-points, 11 valence and 7 conduction bands, 102 empty bands in the screening, 50 eV screening cutoff) on 16 vCPUs, summing to 10 min.", "BSE@G₀W₀@r²SCAN singlet exciton with its quasiparticle energies and ground state (9 atoms, 72 k-points, 11 valence and 7 conduction bands, 290 empty bands in the screening, 100 eV screening cutoff): 3.6 min on 16 vCPUs (AMD EPYC).", "Together these used 4.2 vCPU-hours."]}}